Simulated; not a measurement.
{"formula": "CH9Cl2N5", "space_group": "P2_1/c", "property": "relaxed structure and formation energy", "method": {"name": "r²SCAN+rVV10", "program": "dft", "known_error": "On molecular and organic crystals with hydrogen in our tests, none with a Hubbard U, it put 14 formation energies 0.1 eV per atom below their measured enthalpies, and made volumes 5% too small, on average. Its competing phases and elements may have used any of our builds. Put on one zero, their energies agreed within 0.13 meV per atom in nine of ten, but about one magnetic run in fifty ended in another state."}, "notes": ["The hull is built from a list of measured and predicted phases of these elements, in the same method. Most of those were relaxed by a learned potential and then loosely by DFT, which in a few left the potential's cell as it was.", "The formation energy leaves out zero-point energy, which matters with so much hydrogen, and in our tests those of compounds rich in N–H bonds lay 0.06 to 0.19 eV per atom below their measured enthalpies.", "The cohesive energy is relative to free atoms, and not to free molecules.", "An organic compound can lie far above the hull and still keep, since its bonds change only over high barriers.", "The groups are judged by their atoms' distances, and leave out bonds to metals.", "A label such as H1 counts that element's sites, in the structure's order.", "The formation energy is relative to graphite, H₂ molecules, N₂ molecules and Cl₂ molecules.", "Our list of phases has no other structure of this formula, so none was compared.", "In a crystal of molecules, the gap in r²SCAN+rVV10 was typically 35 to 45% narrower than by G₀W₀ in our tests."], "structure": {"cell": {"a": 4.52, "b": 21.225, "c": 6.894, "beta": 94.76}, "sites": [["C", "4e", 0.0752, 0.1241, 0.115], ["H", "4e", 0.0076, 0.0786, 0.5559], ["H", "4e", 0.1239, 0.6855, 0.7762], ["H", "4e", 0.1885, 0.7018, 0.4464], ["H", "4e", 0.1939, 0.6452, 0.1695], ["H", "4e", 0.1901, 0.2177, 0.8208], ["H", "4e", 0.2364, 0.0455, 0.4068], ["H", "4e", 0.3029, 0.1218, 0.4861], ["H", "4e", 0.3367, 0.0466, 0.12], ["H", "4e", 0.3635, 0.0978, 0.9262], ["N", "4e", 0.0393, 0.6706, 0.4952], ["N", "4e", 0.0509, 0.6113, 0.2164], ["N", "4e", 0.0587, 0.1784, 0.8188], ["N", "4e", 0.141, 0.0884, 0.4423], ["N", "4e", 0.3001, 0.0904, 0.0623], ["Cl", "4e", 0.3224, 0.5428, 0.7838], ["Cl", "4e", 0.4675, 0.7083, 0.045]], "relaxed_in": "r²SCAN+rVV10", "before_relaxation": {"source": "a measured one from the Crystallography Open Database", "space_group": "P2_1/c", "cell": {"a": 4.503, "b": 21.234, "c": 6.936, "beta": 94.36}, "sites": [["C", "4e", 0.0863, 0.1244, 0.117], ["H", "4e", 0.0465, 0.082, 0.5375], ["H", "4e", 0.0867, 0.6893, 0.778], ["H", "4e", 0.1121, 0.7061, 0.4485], ["H", "4e", 0.1606, 0.6458, 0.1828], ["H", "4e", 0.2008, 0.2096, 0.816], ["H", "4e", 0.2306, 0.0476, 0.407], ["H", "4e", 0.2706, 0.1135, 0.4925], ["H", "4e", 0.3435, 0.0532, 0.1183], ["H", "4e", 0.3543, 0.0996, 0.9503], ["N", "4e", 0.0227, 0.6704, 0.4888], ["N", "4e", 0.0385, 0.6129, 0.2148], ["N", "4e", 0.0777, 0.1777, 0.8252], ["N", "4e", 0.1495, 0.089, 0.4403], ["N", "4e", 0.3023, 0.0888, 0.0628], ["Cl", "4e", 0.3184, 0.5428, 0.787], ["Cl", "4e", 0.4493, 0.7079, 0.0394]]}}, "values": {"formation_energy_eV_per_atom": -0.349, "energy_above_hull_meV_per_atom": 188, "cohesive_energy_eV_per_atom": 3.6, "band_gap_eV": 5.24, "gap_is_direct": false, "least_direct_gap_eV": 5.25, "density_g_per_cm3": 1.63, "volume_Å3_per_atom": 9.69, "magnetic_order": "none", "covalent_groups_of_non_metals_per_formula_unit": {"CH9N5": 1}, "dimensions_of_bonding": 0, "is_polar": false, "nearest_neighbours_Å": {"H–N": 1.02, "C–N": 1.32, "H–Cl": 2.06}, "neighbours": {"C": "3 N (2 at 1.32 and 1 at 1.36 Å)", "H1, H4, H6, H7 and H8": "1 N at 1.02 to 1.05 Å, facing 1 Cl at 2.06 to 2.21 Å (N–H···Cl 153 to 173°)", "H2, H3, H5 and H9": "1 N at 1.02 Å, facing 1 Cl at 2.34 to 2.41 Å (N–H···Cl 135 to 167°)", "N1 and N2": "1 H at 1.02 to 1.04 Å, 1 C at 1.32 to 1.36 Å and 1 N at 1.40 to 1.42 Å (C–N–N 117 to 118°)", "N3": "2 H at 1.02 Å (109° apart) and 1 N at 1.40 Å", "N4": "3 H (1 at 1.04 and 2 at 1.05 Å) and 1 N at 1.42 Å", "N5": "2 H at 1.02 Å (117° apart) and 1 C at 1.32 Å", "Cl1": "2 H at 2.07 and 2.11 Å (87° apart)", "Cl2": "1 H at 2.06 Å"}, "lowest_mixture_of_other_formulas": [{"formula": "NH4Cl", "space_group": "P-43m", "share_of_atoms": 0.706, "formation_energy_eV_per_atom": -0.706, "structure_is_from": "the Materials Project"}, {"formula": "C3H6N6", "space_group": "P2_1/c", "share_of_atoms": 0.147, "formation_energy_eV_per_atom": -0.23}, {"formula": "N2", "space_group": "P4_2/mnm", "share_of_atoms": 0.118, "formation_energy_eV_per_atom": -0.047, "structure_is_from": "the Materials Project"}, {"formula": "C", "share_of_atoms": 0.029}], "energy_above_that_mixture_meV_per_atom": 188}, "measured": ["Measured at 293 K: a = 4.503 Å, b = 21.234 Å, c = 6.936 Å and β = 94.36° (Acta Crystallographica E, 2003; COD 2203109). The relaxed volume is 0.3% smaller. In the measured cell, the relaxed fractional coordinates put every atom but H within 0.10 Å of its measured place, and every H within 0.36 Å. A measured place of H is often rough, above all where it was found with X-rays, which hardly see H and put it too near the atom that it is bonded to.", "Measured: volume 9.72 Å³/atom (293 K, diffraction)."], "notes_on_the_results": {"notes": ["DFT reaches this structure both by itself and after a learned potential has taken the relaxation's first steps. No distortion of lower symmetry was looked for, except any that an order of spins or orbitals brings, so the crystal may be unstable against one.", "The strongest bonds, judged by their lengths, form separate CH₉N₅ groups and single Cl atoms, and the shortest contact between those is H–Cl at 2.06 Å. Between atoms other than H it is N–Cl at 3.09 Å.", "The relaxed crystal is itself among the listed phases, one from the Materials Project, and the Materials Project or the COD lists a sample in its space group.", "No moments survive from a start with parallel spins.", "The band gap is indirect, from a point near k = (0.17, 0, 0) to Γ. At their nearest, the two edges' k-points lie 0.24 Å⁻¹ apart. The least direct gap lies at Γ. Here k is in the reciprocal axes of the conventional cell."]}, "run_times": {"relaxation_and_ground_state": ["The learned potential PET-MAD, first guess at the structure, which DFT may not use (68 atoms): 42 s on 4 vCPUs (AMD EPYC).", "r²SCAN+rVV10 single point, 2 runs (68 atoms, spin-polarised): 20 s (16 k-points) and 21 s (18 k-points) on 16 vCPUs (Intel Xeon).", "r²SCAN+rVV10 relaxation, 4 runs (68 atoms): from 18 s (12 k-points, 7 steps) to 73 s (16 k-points, 12 steps) on 16 vCPUs (Intel Xeon), summing to 2.6 min.", "r²SCAN+rVV10 single point with band energies, 3 runs (68 atoms, 18 k-points): from 10 s (bands at 11 k-points) to 41 s (bands at 71 k-points) on 16 vCPUs (Intel Xeon), summing to 63 s.", "Together these used 72 vCPU-minutes."]}}